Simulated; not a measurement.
{"formula": "TiWFe4", "space_group": "F-43m", "property": "Bader charges", "method": {"name": "r²SCAN, with Bader's analysis of the density", "program": "our DFT code", "known_error": "In our tests on over 100 crystals, our DFT code's and VASP's mean charges of an element differed by 0.01 e in the median, and by about 0.3 e at most, in perchlorates, where our DFT code's match a calculation with all the electrons."}, "notes": ["A Bader charge is not an oxidation state: in a salt it's usually smaller, and in an alloy it also counts how the atoms share the space.", "Our own script averages the atoms' charges, and gives any maximum of the density on a bond between two like atoms of a non-metal or metalloid to those atoms.", "Electrons between the atoms, as in an electride, count as an atom's unless the density has a maximum there.", "The values leave out spin–orbit coupling.", "The remaining notes are on the crystal's structure and ground state.", "r²SCAN puts the magnetic metals Cr, Fe and Co too low in energy beside many of their compounds, so one that has been made can seem unstable, most of all where that element is among its competing phases.", "r²SCAN can give a metal moments that are too large, or that the real one lacks, and can choose the wrong order."], "values": {"mean_charges_e": {"Ti": 1.42, "W": -0.15, "Fe": -0.32}, "mean_basin_volumes_Å3": {"Ti": 9.8, "W": 18.5, "Fe": 12.3}}, "structure": {"cell": {"a": 6.77}, "sites": [["Ti", "4a", 0, 0, 0], ["W", "4c", 0.25, 0.25, 0.25], ["Fe", "16e", 0.6247, 0.6247, 0.6247]], "relaxed_in": "r²SCAN", "starting_structure": "a calculated one from the Alexandria database"}, "ground_state": {"method": "r²SCAN", "program": "our DFT code", "energy_above_hull_meV_per_atom": 133, "magnetic_order": "ferromagnetic"}, "run_times": {"this_property": ["Our DFT code, r²SCAN single point with Bader charges (6 atoms, 12×12×12 k-mesh, spin-polarised): 65 s on 4 vCPUs (AMD EPYC)."]}}